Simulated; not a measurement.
{"formula": "Zn2Ti3O8", "space_group": "P4_332", "property": "band gap", "method": {"name": "HSE06, without phonons or spin–orbit coupling, but for the values that name the coupling", "program": "dft", "known_error": "In our tests on 35 oxides of early transition metals to which it gave over 4 eV, HSE06's gap was always wider than the measured one, mostly an edge of absorption, by 1.0 eV on average."}, "caution": "The crystal's structure or ground state is in some doubt; see the notes after the results.", "values": {"band_gap_eV": 4.42, "gap_type": "direct", "valence_top_at": "Γ", "conduction_bottom_at": "Γ", "least_direct_gap_eV": 4.42, "band_gap_with_spin_orbit_eV": 4.42}, "structure": {"cell": {"a": 8.376}, "sites": [["Zn", "8c", 0.2566, 0.2566, 0.2566], ["Ti", "12d", 0.125, 0.3628, 0.8872], ["O", "8c", 0.3917, 0.3917, 0.3917], ["O", "24e", 0.1071, 0.1397, 0.3912]], "relaxed_in": "r²SCAN", "starting_structure": "a calculated one from the Open Quantum Materials Database"}, "ground_state": {"method": "r²SCAN", "program": "dft", "energy_above_hull_meV_per_atom": 0, "band_gap_eV": 3.13, "magnetic_order": "none"}, "notes_on_the_results": {"notes": ["Spin–orbit coupling doesn't change the gap in r²SCAN on this structure, and so is taken not to change HSE06's.", "The remaining notes are on the crystal's structure and ground state.", "Learned potentials relaxed some other structures of this formula and put them higher, and DFT didn't calculate them, so one may still be lower."]}, "run_times": {"this_property": ["HSE06 single point with band energies (52 atoms, 3×3×3 k-mesh, bands at 1 k-point): 2.2 min on 32 vCPUs (Intel Xeon).", "r²SCAN+SOC single point with band energies (52 atoms, 3×3×3 k-mesh, with a search for the band edges): 25 min on 16 vCPUs (AMD EPYC).", "Together these used 7.7 vCPU-hours.", "Of these, the runs added for a study of the band edges with spin–orbit coupling used 6.5 vCPU-hours."]}}